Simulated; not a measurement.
{"formula": "CuPO3", "space_group": "R-3", "property": "Bader charges", "method": {"name": "r²SCAN, with Bader's analysis of the density", "program": "our DFT code", "known_error": "In our tests on over 100 crystals, our DFT code's and VASP's mean charges of an element differed by 0.01 e in the median, and by about 0.3 e at most, in perchlorates, where our DFT code's match a calculation with all the electrons."}, "notes": ["Sites are numbered by element in the order of the structure's list, and are given only where an element's atoms differ by 0.05 e or more.", "A Bader charge is not an oxidation state: in a salt it's usually smaller, and in an alloy it also counts how the atoms share the space.", "Our own script averages the atoms' charges, and gives any maximum of the density on a bond between two like atoms of a non-metal or metalloid to those atoms.", "The remaining notes are on the crystal's structure and ground state.", "r²SCAN binds monovalent Cu in oxides too weakly against divalent Cu and the metal, by about 0.1 eV for each Cu atom in our test against measurement. So it makes Cu₂O unstable against CuO and Cu, though the real one is stable.", "r²SCAN puts Cu's and Ag's filled d levels too high, so such a compound's gap is typically 0.8 to 1.5 eV too narrow, and can close."], "values": {"mean_charges_e": {"Cu": 0.71, "P": 3.89, "O": -1.53}, "charges_of_unlike_sites_e": {"O1": -1.49, "O2": -1.61, "O3": -1.49}, "mean_basin_volumes_Å3": {"Cu": 16.4, "P": 2.9, "O": 16.5}}, "structure": {"cell": {"a": 16.677, "c": 5.736}, "sites": [["Cu", "18f", 0.0237, 0.4109, 0.0196], ["P", "18f", 0.0514, 0.8511, 0.9883], ["O", "18f", 0.0404, 0.8002, 0.7665], ["O", "18f", 0.0422, 0.1541, 0.9279], ["O", "18f", 0.0718, 0.5746, 0.8629]], "relaxed_in": "r²SCAN", "starting_structure": "a calculated one from the Alexandria database"}, "ground_state": {"method": "r²SCAN", "program": "our DFT code", "energy_above_hull_meV_per_atom": 73, "magnetic_order": "none"}, "notes_on_the_results": {"notes": ["The basins leave out 10% of the cell, where the density is under 0.001 electrons per bohr³."]}, "run_times": {"this_property": ["Our DFT code, r²SCAN single point with Bader charges (30 atoms, 112 k-points): 29 s on 16 vCPUs (AMD EPYC)."]}}